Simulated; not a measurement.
{"fragment": "NH2", "formula": "H2N", "covered_by": "I*, 7 in the cell, or 6.2 a nm²", "face": "Mo(110)", "about": "Part of a network of reactions for the thermal atomic layer deposition of Mo on itself. The slab was cut from the crystal at rev-vdW-DF2's lattice (a = 3.149 Å), and is 6.7 Å thick, with its lowest 50% of atoms held. In rev-vdW-DF2's tests of this slab with Cl, CO and an adatom, a finer k-mesh than the energies' moved an energy of adsorption by up to 0.03 eV (1.5%), a wider cell (where the site was the same) by 0.02 eV (0.8%), and more held layers by 0.02 eV (0.9%), where the percentages are of those energies' mean size. ", "method": "Plane-wave PAW DFT in our DFT code. rev-vdW-DF2 made the structures and vibrations, from starts that learned potentials proposed, and r²SCAN+rVV10, optB88-vdW and RPBE are single points on those structures. optB88-vdW is close kin to rev-vdW-DF2, so their agreement shows little. RPBE has no dispersion, so it binds large fragments too weakly, to the slab and to each other. A star marks what is adsorbed. Energies are electronic, with no zero-point energy unless they say so. PET-MAD ran with D3 dispersion. The slab is Mo64, with its lowest 32 atoms held, in a cell of 1.12 nm² by 22.5 Å, with a dipole correction. Its k-mesh is 2×2 shifted for structures and 3×3 for energies, which are extrapolated from a Gaussian smearing of 0.2 eV. Each energy had a search for lower electronic states. rev-vdW-DF2's also tested for a magnet, and the other methods have spin only where it found one. In a bond or a structure the slab's atoms are marked (s) and the layer's (l), and z is from the slab's highest atom under the layer alone. Atoms count as bonded within 1.22 times the sum of their covalent radii plus 0.1 Å, and hollows of different stacking aren't told apart. Wavenumbers are with the slab held still, so by the reduced mass the stretch of a bond to one of its atoms is too low, by up to about half where that atom is much the lighter. The layer is held still too, so the stretch of a heavy atom's bond to one of its light atoms can be several times too low. The layer's copies are spectators, and whatever the equation names is added to them. Every structure has that same count, which stay whole on the slab but are arranged anew, and its energy is taken against the layer alone, as its own search arranged it, which needn't be the lowest way. What is added can squeeze the spectators into the rest of a small cell, which can cost more than on a wide face at this coverage. Only a metal atom that is added, bare or in a complex, may bond to spectators, and not if one of its ligands is their like. Any other bond to one counts as another species, and so as another step. Whether such a layer would form, or last at a process's temperature, isn't tested here.", "the_layer_alone_in_rev-vdW-DF2": {"copies_by_their_bonds": {"I to 3 Mo": 6, "I to 4 Mo": 1}}, "known_errors": ["Against 9 binding energies of H, O and small molecules on Ru, Rh and Ir, derived from measurements, the mean absolute error was 0.33 eV (29% of the mean size) in rev-vdW-DF2, 0.49 (43%) in r²SCAN+rVV10, 0.33 (29%) in optB88-vdW and 0.29 (25%) in RPBE. In rev-vdW-DF2, all of them were too strong. RPBE's error is mostly that of NH₃ and two alkanes, which it binds too weakly or not at all. In rev-vdW-DF2, 7 differences between them of over 0.2 eV (0.61 on average) were 25% off, and 100% had the right sign. So rev-vdW-DF2 missed our pass mark (0.2 eV and 25%, with differences under 50% off and 85% right in sign). Trends between faces are barely tested. No measured case had a halogen, a precursor or a large ligand, or was on Mo or a compound.", "That check is of clean faces. Among spectators only two values were checked, water's binding among O on Ru and CO's barrier to burning among O on Rh (with 0.44 of a layer, against the measured 0.5), and the mean absolute error was 0.18 eV (20% of the mean size) in rev-vdW-DF2, 0.33 (37%) in r²SCAN+rVV10, 0.18 (21%) in optB88-vdW and 0.27 (30%) in RPBE. These are too few for a pass.", "A lower arrangement may exist. A fragment that is no step's reactant has seldom had such a start.", "Of 161 random states and tops on covered faces, a search twice as long from another seed found one lower by over 0.1 eV for 29 (18%), by 1.12 eV at most, and only a higher one for 25. It found one for 1 of the 2 that had none.", "In 14 random cases with no spin in the narrower cells, VASP's r²SCAN+rVV10 gave the saddles' heights over their two ends within 0.008 eV of this program's on average (1.0% of their mean size), and 0.04 eV at worst."], "search": "The learned potential PET-MAD relaxed 72 starts, and then 32 changes to the lowest. Some were set aside, as it bonded to a spectator (23 starts). Another learned potential relaxed the lowest again. DFT relaxed 3 of the proposed structures.", "reaction": "NH3(g) → NH2* + 0.5 H2(g)", "its_energy_eV": {"covered": {"rev-vdW-DF2": -0.85, "r²SCAN+rVV10": -0.86, "optB88-vdW": -0.88, "RPBE": -0.17, "range": "0.71 eV, 103% of their mean size (0.03 eV without RPBE)", "signs": "agree"}, "clean": {"rev-vdW-DF2": -1.24, "r²SCAN+rVV10": -1.3, "optB88-vdW": -1.27, "RPBE": -0.73}}, "rise_from_the_clean_face_eV": {"rev-vdW-DF2": 0.39, "r²SCAN+rVV10": 0.44, "optB88-vdW": 0.38, "RPBE": 0.56, "range": "0.18 eV, 41% of their mean size (0.06 eV without RPBE)", "signs": "agree"}, "in_rev-vdW-DF2": {"bonded": "N to 2 Mo", "bonded_on_the_clean_face": "N to 2 Mo", "bonds_to_the_slab_Å": {"N1–Mo(s)": [2.13, 2.19]}, "own_bonds_Å": {"N1–H2": 1.03, "N1–H3": 1.03}, "bader_charge_e": -0.5, "bader_charges_e": {"N1": -1.19, "H2": 0.34, "H3": 0.34}, "work_function_eV": {"the_layer_alone": 4.12, "with_it": 4.02}, "wavenumbers_cm-1": "219 336 487 639 664 719 1493 3291 3371", "to_the_nearest_spectators_Å": ["H3–I(l) 2.69", "H2–I(l) 3.15", "N1–I(l) 3.41"], "structure_Å": "N1 0.00 0.00 1.63; H2 -0.05 0.87 2.17; H3 0.07 -0.78 2.29; Mo(s) 1.18 -0.18 -0.14; Mo(s) -1.51 -0.15 0.06; I(l) 0.29 -3.46 2.26; I(l) 0.34 3.99 2.22; I(l) -3.25 -0.82 2.24"}, "run_times": ["a search for a fragment's layers with the learned potential PET-MAD (74 atoms): 528 s on 16 vCPUs (AMD EPYC).", "anneals by molecular dynamics, and relaxations with a learned potential, and not DFT (71 atoms): 73 s on one shared H100.", "relaxations with a learned potential, and not DFT, 2 runs (71 to 74 atoms): 1 to 2 s each on one shared H100.", "rev-vdW-DF2 relaxation of a slab in our DFT code, 8 runs (71 to 74 atoms): 49 to 258 s each on 16 vCPUs (AMD EPYC, Intel Xeon).", "rev-vdW-DF2 single point on a slab in our DFT code, with a search for lower electronic states, 3 runs (71 to 74 atoms): 50 to 816 s each on 16 vCPUs (AMD EPYC, Intel Xeon).", "a search for a fragment's poses with the learned potential PET-MAD (67 atoms): 61 s on 16 vCPUs (AMD EPYC).", "a search for a fragment's poses among spectators with the learned potential PET-MAD (74 atoms): 267 s on 16 vCPUs (Intel Xeon).", "r²SCAN+rVV10 single point on a slab in our DFT code, with a search for lower electronic states, 2 runs (71 to 74 atoms): 153 to 274 s each on 16 vCPUs (AMD EPYC).", "optB88-vdW single point on a slab in our DFT code, with a search for lower electronic states, 2 runs (71 to 74 atoms): 46 to 65 s each on 16 vCPUs (AMD EPYC).", "RPBE single point on a slab in our DFT code, with a search for lower electronic states, 2 runs (71 to 74 atoms): 42 to 79 s each on 16 vCPUs (AMD EPYC, Intel Xeon).", "rev-vdW-DF2 force constants of an adsorbate by finite differences in our DFT code (74 atoms): 308 s on 16 vCPUs (AMD EPYC)."]}